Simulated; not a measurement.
{"formula": "NaTlCoCl4", "space_group": "P2_1/m", "property": "effective masses", "method": {"name": "r²SCAN+U+rVV10 without spin–orbit coupling or phonons, as the bare bands' conductivity masses, averaged over each edge's carriers at 300 K", "program": "The DFT code and BoltzTraP2 26.3.1"}, "notes": ["A carrier's mass is the harmonic mean over directions.", "The distance to the next band is the least at one k-point, among the states within 0.1 eV of the edge.", "The masses are averaged over magnetic domains.", "Spin–orbit coupling on its heavy atoms can change the masses markedly.", "The moments are held in their order, which a real crystal may have lost at 300 K. Another order, even of nearly the same energy, can halve or double a heavy mass.", "These masses can depend strongly on the U, and with the same U two codes differed by a quarter in one of our tests. Real carriers in such a crystal may hop as small polarons, which are left out.", "The remaining notes are on the crystal's structure and ground state.", "In our tests on five chlorides and bromides, the gap in r²SCAN with a U was up to 1.5 eV too narrow.", "r²SCAN+U+rVV10 can choose the wrong magnetic order, or give one to a crystal that really has none."], "caution": "Some of these results are doubtful; see the notes after them.", "values": {"electron_mass_mₑ": 23, "electron_masses_by_direction_mₑ": {"at 14° from c": 13, "along b": 34, "at 14° from the normal to the bc plane": 45}, "electron_density_of_states_mass_mₑ": 14, "effective_density_of_conduction_states_at_300_K_per_cm3": 1.3e+21, "distance_to_the_next_conduction_band_of_its_spin_eV": 0.0, "hole_mass_mₑ": 2.9, "hole_masses_by_direction_mₑ": {"at 2° from c": 1.3, "along b": 5.9, "at 2° from the normal to the bc plane": 13}, "hole_density_of_states_mass_mₑ": 4.2, "effective_density_of_valence_states_at_300_K_per_cm3": 2.1e+20, "distance_to_the_next_valence_band_of_its_spin_eV": 0.0}, "structure": {"cell": {"a": 6.614, "b": 6.828, "c": 8.443, "beta": 107.81}, "sites": [["Na", "2e", 0.2251, 0.25, 0.0578], ["Tl", "2e", 0.2446, 0.25, 0.5598], ["Co", "2e", 0.7731, 0.25, 0.1769], ["Cl", "2e", 0.5482, 0.25, 0.915], ["Cl", "2e", 0.5866, 0.25, 0.3618], ["Cl", "4f", -0.0053, 0.4957, 0.7794]], "relaxed_in": "r²SCAN+U+rVV10 (U = 2.3 eV on Co)", "starting_structure": "a calculated one from the Alexandria database"}, "ground_state": {"method": "r²SCAN+U+rVV10", "program": "dft", "energy_above_hull_meV_per_atom": 47, "magnetic_order": "antiferromagnetic"}, "notes_on_the_results": {"notes": ["The magnetic cell is twice as large as the crystal's primitive cell. That folds the bands, so the next band can be the same one, brought from another wavevector."], "on_the_method": {"known_error": "We have no test on magnets or on bands as narrow as its electrons', whose masses depend strongly on the functional and the U, and whose real carriers often hop as small polarons."}}, "run_times": {"this_property": ["r²SCAN+U+rVV10 single point with band energies, 6 runs (28 atoms, 63 k-points, spin-polarised): from 68 s (bands at 2 k-points) to 7.0 min (bands at 320 k-points) on 16 vCPUs, summing to 19 min.", "BoltzTraP2, band interpolation and Boltzmann transport (28 atoms, 26 bands, 549 irreducible k-points): 9 s on 4 vCPUs (AMD EPYC).", "Together these used 5.0 vCPU-hours."]}}